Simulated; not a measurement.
{"formula": "La5AuSe8", "space_group": "I-4", "property": "band gap under pressure", "method": {"name": "r²SCAN+rVV10, from cells of slightly less and more volume with the shape and atoms relaxed, at 0 K", "program": "dft", "known_error": "In our tests of r²SCAN on nine mostly stiff crystals without moments, the gap's dE/d ln V was on average 1.0 eV from the measured one and its dE/dP 7 meV per GPa, though a soft crystal's error per GPa can be many times that."}, "notes": ["The slopes leave out spin–orbit coupling, which can change them."], "caution": "Some of these results are doubtful; see the notes after them.", "values": {"gap_slope_with_pressure_meV_per_GPa": 6.5, "gap_slope_with_log_volume_eV": -0.43, "least_direct_gap_slope_with_log_volume_eV": -0.38, "hydrostatic_bulk_modulus_GPa": 65.6}, "structure": {"cell": {"a": 8.951, "c": 9.176}, "sites": [["La", "2a", 0, 0, 0], ["La", "8g", 0.1308, 0.251, 0.6148], ["Au", "2c", 0, 0.5, 0.25], ["Se", "8g", 0.0632, 0.1876, 0.2927], ["Se", "8g", 0.0802, 0.3169, 0.9303]], "relaxed_in": "r²SCAN+rVV10", "starting_structure": "a calculated one from the Alexandria database"}, "ground_state": {"method": "r²SCAN+rVV10", "program": "dft", "energy_above_hull_meV_per_atom": 87, "band_gap_eV": 1.04, "band_gap_with_spin_orbit_eV": 0.99, "magnetic_order": "none"}, "notes_on_the_results": {"notes": ["With 2% less and more volume (steps of 0.02 in ln V), and the shape and atoms relaxed, the pressure changes by +1.38 and −1.25 GPa, which is a bulk modulus of 65.6 GPa. Each 1% of volume changes a by 0.35% and c by 0.30%.", "The r²SCAN+rVV10 gap changes by +8 meV when squeezed and by −9 meV when stretched, so dE/d ln V is −0.43 eV and dE/dP is 6.5 meV per GPa.", "The least direct gap changes by +7 meV when squeezed and by −9 meV when stretched, so its dE/d ln V is −0.38 eV and its dE/dP is 5.8 meV per GPa.", "A small strain leads to a lower energy, so the structure may be unstable, and these results are for it with its symmetry kept.", "A slope of under 1 eV in the volume is within the method's error, so even its sign is unsure.", "The remaining notes are on the crystal's structure and ground state.", "At its size, the gap in r²SCAN+rVV10 is typically 20 to 40% too narrow, by our tests, and can be under half the real one."]}, "run_times": {"this_property": ["r²SCAN+rVV10 relaxation in a fixed cell, 5 runs (14 atoms, 108 k-points): from 11 s (1 step) to 30 s (4 steps) on 16 vCPUs (AMD EPYC), summing to 95 s.", "r²SCAN+rVV10 single point with band energies, 3 runs (14 atoms, 3×3×3 k-mesh, bands at 18 k-points): 23 to 29 s each on 4 vCPUs (AMD EPYC), summing to 81 s.", "Together these used 31 vCPU-minutes."]}}